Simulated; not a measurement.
{"material": "amorphous Si₅₄B₂₃Ca₁₈Al₅ oxide", "family": "silicate glasses and oxynitrides", "design": {"base": "Si", "second": "B", "second_percent": 23, "third": "Ca", "third_percent": 18, "fourth": "Al", "fourth_percent": 5, "nitrogen": 0}, "nominal_atomic_percent": {"Al": 1.87, "B": 8.58, "Ca": 6.72, "O": 62.69, "Si": 20.15}, "method": "The learned potential PET-MAD-S 1.6 cooled 6 melts of about 99 atoms (starting temperature 3900 to 4400 K) at 110 to 120 K/ps, with its pressure corrected to DFT's, to 45% of their starting temperature, and then to 300 K in a few ps. r²SCAN+rVV10 then relaxed each glass's atoms and volume at 0 K. Springs kept the hot anions from pairing. So fast a quench leaves more disorder than a real glass has, and the composition may really crystallise or unmix. VASP then calculated the cells in r²SCAN+rVV10 at one k-point, without spin. A cell counts as relaxed if no force is over 0.15 eV/Å. A learned potential proposes how the ions follow a strain or a field, and directions in which it slides are pinned. That can leave one cell's modulus a fifth too high. The moduli are Voigt's averages, an upper bound. Neighbours are counted within 1.32 times the cation's usual distance to its three nearest anions, and their means are over the cations. The mean bond length averages each kind of bond's median. The formation energy is from the elements' crystals and molecules, whose runs had their own cutoff and k-meshes, with no correction. The electrons' responses are plain r²SCAN's. The spectrum is of independent electrons on a finer mesh, with the empty bands raised by HSE06's shift. Tauc's line is fitted where α is 30,000 to 200,000 per cm, and no gap is given where it ends well below the cells' lowest transitions. The index is at 633 nm, from ε∞ in a finite field, with that spectrum's dispersion.", "check_against_measurements": {"summary": "Against measurements on dense films and bulk glasses of oxides and oxynitrides, this method's mean error, and its root-mean-square error in a change, were: density 1% low and 5% (45 cases); Young's modulus 18% low and 21% (29 cases); index 1% high and 3% (34 cases); dielectric constant κ 3% low and 37% (76 cases); Tauc gap 13% low and 23% (31 cases, and 1 with no value). Over amorphous materials of all sorts, they were 1% high and 2% for 50 bond lengths, and 1% high and 13% for 53 coordination numbers. No formation energy or thermal conductivity was compared.", "properties": {"density": {"bar": "met", "least_change_taken_as_resolved": "12%"}, "Young's modulus": {"bar": "missed, with an error in a change of 21% (23% among films), against a bar of 11% and 64% for predicting no change", "least_change_taken_as_resolved": "26%"}, "refractive index": {"bar": "missed, with an error in a change of 4.1% among films, against a bar of 3.5% and 19% for predicting no change", "least_change_taken_as_resolved": "7%"}, "dielectric constant κ": {"bar": "missed, with an error in a change of 37% (45% among films), against a bar of 15% and 90% for predicting no change", "least_change_taken_as_resolved": "57%"}, "Tauc gap": {"bar": "missed, with an error in a change of 23%, against a bar of 9% and 39% for predicting no change", "least_change_taken_as_resolved": "26%"}, "mean bond length": {"bar": "missed, with an error in a change of 2.7% among films, against a bar of 2% and 22% for predicting no change", "least_change_taken_as_resolved": "4%"}, "mean coordination number": {"bar": "missed, with an error in a change of 13% (15% among films), against a bar of 10% and 69% for predicting no change", "least_change_taken_as_resolved": "17%"}}}, "density_g_per_cm3": {"mean": 2.393, "standard_error": 0.066, "cells": 6}, "youngs_modulus_gpa": {"mean": 63.972, "standard_error": 3.567, "cells": 5}, "refractive_index": {"mean": 1.54, "standard_error": 0.016, "cells": 4}, "static_dielectric_constant": {"mean": 5.667, "standard_error": 0.324, "cells": 4}, "tauc_gap_ev": {"mean": 7.038, "standard_error": 0.066, "cells": 4}, "mean_coordination": {"mean": 4.212, "standard_error": 0.056, "cells": 6}, "mean_bond_length_angstrom": {"mean": 1.795, "standard_error": 0.014, "cells": 6}, "formation_energy_ev_per_atom": {"mean": -2.963, "standard_error": 0.006, "cells": 6}, "reuss_lower_bound_on_youngs_modulus_gpa": 58.215, "neighbours": {"Al": {"O": {"number": 4.091, "median_distance_angstrom": 1.757}}, "B": {"O": {"number": 3.137, "median_distance_angstrom": 1.374}}, "Ca": {"O": {"number": 6.2, "median_distance_angstrom": 2.407}}, "O": {"Al": {"number": 0.121, "median_distance_angstrom": 1.757}, "B": {"number": 0.429, "median_distance_angstrom": 1.374}, "Ca": {"number": 0.665, "median_distance_angstrom": 2.407}, "Si": {"number": 1.292, "median_distance_angstrom": 1.624}}, "Si": {"O": {"number": 4.017, "median_distance_angstrom": 1.624}}}, "spectrum": {"note": "Near and below the gap it includes the defect states that so fast a quench leaves.", "photon_energy_ev": [6.0, 6.5, 7.0, 7.5, 8.0, 8.5, 9.0, 9.5, 10.0], "epsilon_2": [0.002, 0.011, 0.034, 0.102, 0.225, 0.451, 0.881, 1.368, 1.768]}, "notes_on_the_results": {"remarks": ["Cell 5 gave no elastic constants. They came out unstable, which this method's noise can cause.", "HSE06's highest filled and lowest empty levels at Γ, which may be a defect's, lie 6.02, 6.29, 5.65, 5.89 eV apart in the cells. It puts the six levels on each side of the gap 1.17 eV further apart, on average, than r²SCAN does.", "Tauc's line is fitted to the cells' mean r²SCAN spectrum of independent electrons, raised by that much, where α is 30,000 to 200,000 cm⁻¹. α first reaches 10,000 cm⁻¹ at 7.15 eV and 100,000 cm⁻¹ at 8.50 eV.", "The cells' own indices are 1.548, 1.528, 1.502, 1.579, and those cells' mean density is 2.436 g/cm³."]}, "run_times": ["melt and quench on the learned potential PET-MAD-S 1.6 (with VASP's single points, to correct its pressure), 6 runs (97 to 102 atoms): 6,339 to 12,872 s each on 4 vCPUs (AMD EPYC).", "r²SCAN+rVV10 relaxation in VASP, 6 runs (97 to 102 atoms): 319 to 1,397 s each on 16 vCPUs (AMD EPYC, Intel Xeon).", "r²SCAN response to a field in VASP, 4 runs (97 to 99 atoms): 1,101 to 1,791 s each on 16 vCPUs (AMD EPYC).", "r²SCAN+rVV10 force constants in VASP, 4 runs (97 to 99 atoms): 455 to 1,275 s each on 16 vCPUs (AMD EPYC, Intel Xeon).", "r²SCAN+rVV10 elastic constants in VASP, 5 runs (97 to 99 atoms): 723 to 1,128 s each on 16 vCPUs (AMD EPYC, Intel Xeon).", "HSE06 levels in VASP, 4 runs (97 to 99 atoms): 110 to 160 s each on 16 vCPUs (AMD EPYC, Intel Xeon).", "r²SCAN optical spectrum in VASP, 4 runs (97 to 99 atoms): 614 to 659 s each on 16 vCPUs (AMD EPYC).", "r²SCAN+rVV10 elastic constants in VASP, with no result: 894 s on 16 vCPUs (AMD EPYC)."]}